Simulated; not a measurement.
{"formula": "Mg2AgSn", "space_group": "P4/mmm", "property": "Mössbauer parameters", "of": {"nucleus": "119Sn"}, "method": {"name": "r²SCAN", "program": "dft", "known_error": "In our tests its isomer shifts missed 27 measured ones by 0.12 mm/s on average, and its splittings were typically a quarter off, and too large for tin(II)."}, "notes": ["The parameters are for atoms at rest. Velocities are for the γ ray of 23.87 keV. The splitting has the sign of eQVzz, for the excited level's tabulated quadrupole moment Q of −132 mb (Stone, IAEA, INDC(NDS)-0833, 2021).", "The isomer shift is against CaSnO₃ or SnO₂, from the density at the nucleus by a straight line that is fitted to the measured shifts of 27 sites. How well it ranks similar crystals hasn't been tested.", "Spin–orbit coupling is left out, which can move the gradients at and beside Sn. In our tests it moved some heavy elements' by next to nothing, and Bi's in Bi₂Se₃ by over half."], "structure": {"cell": {"a": 4.404, "c": 4.21}, "sites": [["Mg", "2e", 0, 0.5, 0.5], ["Ag", "1a", 0, 0, 0], ["Sn", "1c", 0.5, 0.5, 0]], "relaxed_in": "r²SCAN", "starting_structure": "a calculated one from the Alexandria database"}, "values": {"sites": {"Sn": {"isomer_shift_mm_per_s": 2.1, "quadrupole_splitting_mm_per_s": 0.8, "Vzz_1e21_V_per_m2": -9.67, "asymmetry": 0, "Vzz_axis": "along c"}}}, "ground_state": {"method": "r²SCAN", "program": "dft", "energy_above_hull_meV_per_atom": 71, "magnetic_order": "none"}, "notes_on_the_results": {"notes": ["By Löwdin's projections, Sn's valence shell holds 1.77 s and 3.97 p electrons, of which the p orbital along the axis of Vzz holds 1.42 electrons, and the two across it 1.28 each on average. These counts move charge from anions to cations, so they compare only between sites with like neighbours, and to about 0.03 electron. In our tests an imbalance of under 0.2 electron followed the gradient poorly. In a few test crystals an s electron was worth about +3.6 mm/s of shift, and a p electron −0.4."]}, "run_times": {"this_property": ["r²SCAN single point with electric field gradients (4 atoms, 12,274 k-points): 9 s on 16 vCPUs (AMD EPYC).", "r²SCAN single point with electric field gradients (4 atoms, 4,732 k-points): 37 s on 4 vCPUs (Intel Xeon).", "r²SCAN single point (4 atoms, 2,592 k-points): 24 s on 4 vCPUs (Intel Xeon).", "Together these used 6.5 vCPU-minutes."]}}